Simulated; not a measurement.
{"formula": "Bi2WO6", "space_group": "Aea2", "property": "barrier to an ion's migration", "of": {"ion": "O", "charge": -2, "mechanism": "vacancy", "path": "the easiest"}, "method": {"name": "HSE06 in a supercell, on paths from nudged elastic bands in the learned potential PET-MAD", "program": "The DFT code, with UPET 0.3.1 and ASE 3.30 for the paths", "known_error": "In our tests on 21 barriers of charged defects in insulators, nearly all of them vacancies, HSE06 missed the measured one by 0.16 eV on average and was too low in 17, where r²SCAN missed by 0.13 eV."}, "notes": ["The barrier is the least energy, above the lowest form of one isolated vacancy, at which the hops that were found join into an endless path. The energy to make the vacancy, its binding to other defects, and zero-point motion are left out.", "The supercell has 72 atoms and repeats every 7.8 Å, with the crystal's lattice held. The vacancy is made by removing O²⁻, against a uniform background charge, so no polaron goes with it. The lattice is r²SCAN's, and HSE06's own could give another barrier. The potential has no notion of charge, so its own energies may be those of another charge.", "The potential's own values come from structures that the learned potential PET-MAD relaxed and DFT didn't. The potential was trained on r²SCAN, and has no notion of charge.", "HSE06 samples the supercell's whole zone with one special k-point.", "Within one search, any second potential only recalculates the energies, with no atom moved, and its figures aren't given here.", "An element's sites are numbered in the order in which the structure lists them.", "Fixed settings of the search for hops, unless a run says otherwise: BFGS relaxes the defect's forms to 0.015 eV/Å or for 150 steps, whichever comes first. A band starts with 5 to 9 images between its ends, and has springs of 1 eV/Å² and the improved tangent. FIRE moves it to 0.3 eV/Å or for 25 steps, and then, with its top image climbing and looser limits for the others, to 0.04 eV/Å or for 80 steps. A band that passes a resting place is split there. A top image that hasn't settled is then moved on its own, by BFGS. A hop is given up if its ends relax to other places, if over 0.12 eV/Å is left on its top image, or if an atom jumps over 2.2 Å between images. In a larger cell BFGS relaxes each form and saddle to 0.01 eV/Å or for 110 steps, with a saddle kept from moving along its band. Any band still running 120 minutes into the search is stopped, and so is any relaxation at 180 minutes.", "Fixed settings of DFT's correction of a hop: it takes up to 10 quasi-Newton steps, which start from the potential's force constants and move no atom over 0.2 Å. They end once the next is predicted to change the energy by under 0.02 eV, or 0.06 after the last that is allowed, and that change is added. A saddle whose first forces reach 0.15 eV/Å (rms) is also tested by a step off it, if any step is left. HSE06 takes its own such steps after the semilocal functional's, from that one's geometry and force constants wherever it has settled the cell.", "The values leave out spin–orbit coupling."], "caution": "Some of these results are doubtful; see the notes after them.", "values": {"barrier_eV": 0.4, "path_crosses_the_crystal": "along c", "hops_calculated_in_DFT": [{"between": "O2 and O2", "length_Å": 2.76, "direction": "in the ac plane", "saddle_above_the_lowest_form_eV": 0.4}, {"between": "O2 and O2", "length_Å": 2.75, "direction": "along a", "saddle_above_the_lowest_form_eV": 0.56}], "energy_above_the_lowest_form_eV": {"O2": 0.0, "O1": 0.42}, "neighbours_of_the_moving_ion": {"at_the_limiting_saddle": "2 Bi at 2.07 to 2.16 Å and 5 O at 2.78 to 3.05 Å", "nearest_other_atom_there": "Bi at 2.80 Å", "nearest_Bi_there_had_they_not_moved": "1.91 to 2.09 Å", "nearest_Bi_when_it_is_on_its_lattice_site": "3 at 2.18 to 2.33 Å"}, "by_the_learned_potential_alone": {"barrier_without_size_correction_eV": null, "energies_along_the_limiting_hop_without_size_correction_eV": [0.0, 0.11, 0.28, 0.41, 0.44, 0.27, 0.0], "limiting_hop_bows_by_Å": 0.3}}, "structure": {"cell": {"a": 5.496, "b": 16.562, "c": 5.518}, "sites": [["Bi", "8b", 0.0246, 0.1733, 0], ["W", "4a", 0, 0, 0.463], ["O", "8b", 0.0774, 0.1071, 0.3889], ["O", "8b", 0.2341, 0.2494, 0.7131], ["O", "8b", 0.2434, 0.4795, 0.1703]], "relaxed_in": "r²SCAN", "starting_structure": "a calculated one from the Materials Project"}, "ground_state": {"method": "r²SCAN", "program": "dft", "energy_above_hull_meV_per_atom": 0, "magnetic_order": "none"}, "notes_on_the_results": {"notes": ["As the potential relaxes it in this supercell, without DFT, the vacancy is lowest at O2. It is 0.31 eV higher at O1. A plain vacancy at O3 isn't stable.", "The barrier isn't corrected for the strain between the defect and its periodic copies, which is often worth 0.1 eV. The potential's correction, from a cell of 288 atoms (15.6 Å), wasn't applied, since its energies, on structures that it relaxed and DFT didn't, shift there against each other by up to 0.48 eV, which is more than strain would explain, so the cell's size may matter more than usual. By a sum over point charges, the charge's interaction with its copies makes the barrier too high by about 0.8 eV divided by the static permittivity, which wasn't calculated.", "For comparison, r²SCAN by the DFT code puts the limiting saddle 0.39 eV above the same form of the vacancy, in the same supercell, where HSE06 has 0.40.", "On the vacancy as r²SCAN had relaxed it, HSE06 found forces of 0.27 eV/Å (rms), and took 1 step, which moved atoms by up to 0.06 Å. On the saddle as r²SCAN had relaxed it, HSE06 found forces of 0.27 eV/Å (rms), and took 1 step, which moved atoms by up to 0.12 Å.", "The potential's own barrier has no value, since the top of a hop that may decide the barrier changes from 0.71 to 0.35 eV between supercells of 72 and 288 atoms. Taken as they stand, its energies give 0.44 eV in this supercell.", "The search follows a limited number of forms and hops, and can miss a lower path. Of 33 candidate hops, 12 were followed to a saddle, and 1 of those proved to be several hops in a row.", "The remaining notes are on the crystal's structure and ground state.", "Without spin–orbit coupling, a wide gap in r²SCAN of an oxide of Bi is typically within about 10% of the measured edge of absorption."]}, "run_times": {"this_property": ["HSE06 single point, 11 runs: from 40 s (18 atoms, 24 k-points) to 2.6 min (71 atoms, 1 k-point, charged cell) on 16 vCPUs (AMD EPYC), summing to 24 min.", "r²SCAN single point, 11 runs: from 11 s (18 atoms, 24 k-points) to 32 s (71 atoms, 1 k-point, charged cell) on 4 vCPUs, summing to 5.1 min.", "The learned potential PET-MAD, relaxations and nudged elastic bands for a vacancy's hops (71 atoms, at least 12 paths, minima and saddles relaxed again with 287 atoms): 93 min on 16 vCPUs (AMD EPYC).", "The learned potential PET-MAD, finite-difference Hessian to precondition DFT's steps, 4 runs (71 atoms): 64 to 77 s each on 4 vCPUs (Intel Xeon), summing to 4.6 min.", "Together these used 32 vCPU-hours."]}}